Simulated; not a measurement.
{"formula": "La5ZnTe4", "space_group": "I4/m", "property": "surface energy and work function", "of": {"face": "(1 0 0)", "terminations": ["Te, with La at 0.14 Å beneath it as cut", "LaTe, with LaZn at 0.98 Å beneath it as cut"]}, "method": {"name": "r²SCAN+rVV10 on a slab", "program": "dft", "known_error": "In our r²SCAN tests, work functions were 0.2 eV too low on average and up to 0.7 (37 faces of 16 crystals), and five elements' mean surface energies within 21% of measurement; compounds' are untested."}, "notes": ["The surface stress is rough: in our test on one face of a metal, it went from 0.8 to 1.9 N/m with the mesh and the thickness.", "The cut breaks 10.7 La–Te (3.22 to 3.26 Å) and 1.5 La–Zn (3.11 Å) bonds per nm², for the two new faces together.", "The slab's two sides differ, so its energy and stress are their means, and any pair of numbers is in the order of the terminations.", "The slab is bare and stoichiometric. A learned potential (PET-OMat) chose its cut and starting positions, from which r²SCAN+rVV10 relaxed it, with its middle held. A reconstruction may have been missed, and no other thickness was tried.", "The values leave out spin–orbit coupling."], "values": {"mean_surface_energy_J_per_m2": 0.81, "work_function_eV": [2.93, 3.05], "mean_tensile_surface_stress_averaged_over_directions_N_per_m": 0.7, "outer_atoms_move_out_from_slab_middle_A": [{"Te": 0.15}, {"Te": 0.15, "La": -0.17}]}, "structure": {"cell": {"a": 10.152, "c": 6.431}, "sites": [["La", "2a", 0, 0, 0], ["La", "8h", 0.2103, 0.4018, 0], ["Zn", "2b", 0, 0, 0.5], ["Te", "8h", 0.0951, 0.6968, 0]], "relaxed_in": "r²SCAN+rVV10", "starting_structure": "a calculated one from the Alexandria database", "slab": {"atoms": 30, "thickness_A": 15.2, "surface_cell": {"a": 6.43, "b": 10.15, "gamma": 90.0}}}, "ground_state": {"method": "r²SCAN+rVV10", "program": "dft", "energy_above_hull_meV_per_atom": 11, "magnetic_order": "none"}, "notes_on_the_results": {"notes": ["Another cut of this face gives 0.84 J/m², as the mean of its two sides.", "Another cut of this face gives 0.85 J/m²."]}, "run_times": {"this_property": ["The learned potential PET-OMat, first guess at the structure, which DFT may not use (10 atoms): 8 s on 4 vCPUs (AMD EPYC).", "The learned potential PET-OMat, screening and relaxations of candidate slabs, 3 runs (at most 112 atoms): from 39 s (1 face) to 3.1 min (14 faces) on 16 vCPUs (AMD EPYC), summing to 4.6 min.", "r²SCAN+rVV10 relaxation in a fixed cell, 5 runs (cell with vacuum): from 25 s (20 atoms, 36 k-points, 4 steps) to 3.4 min (60 atoms, 12 k-points, 5 steps) on 16 vCPUs, summing to 12 min.", "r²SCAN+rVV10 single point, 9 runs: from 57 s (10 atoms, 756 k-points) to 3.3 min (60 atoms, 27 k-points, cell with vacuum) on 16 vCPUs, summing to 16 min.", "Together these used 8.5 vCPU-hours.", "These runs were for 5 cuts of its faces together."]}}